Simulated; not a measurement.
{"formula": "KNiPaS4", "space_group": "P-1", "property": "relaxed structure and formation energy", "method": {"name": "r²SCAN", "program": "dft", "known_error": "On compounds of Pa to Cm in our tests, with or without rVV10, it missed over 50 measured formation enthalpies by 0.07 to 0.08 eV per atom and 147 volumes by 2.2% on average. Its competing phases and elements may have used any of our builds. Put on one zero, their energies agreed within 0.13 meV per atom in nine of ten, but about one magnetic run in fifty ended in another state."}, "notes": ["A learned potential took the relaxation's first steps, and DFT finished it. No distortion of lower symmetry was looked for, except any that an order of spins or orbitals brings, so the crystal may be unstable against one.", "The values with spin–orbit coupling rest on a further run, with no atom moved and the spins started along c. All the others leave it out. With Pa to Cm we haven't tested the coupling's effect on the formation energy against measurement, and it can differ much between functionals and between programs.", "The hull is built from a list of measured and predicted phases of these elements, in the same method. Most of those were relaxed by a learned potential and then loosely by DFT, which in a few left the potential's cell as it was.", "In our tests the cohesive energies of 22 transition metals missed by 0.4 eV per atom on average, and a compound carries its elements' errors in proportion.", "In our tests the cohesive energies of Th to Cm missed by up to 1 eV per atom.", "A label such as S1 counts that element's sites, in the structure's order.", "Our list of phases has no other structure of this formula, so none was compared.", "Few compounds of Pa have been made, so a missing competing phase is likelier than usual.", "Protactinium has no stable isotope, so this crystal is radioactive.", "Its gap is called direct or indirect in the zone of the magnetic cell, which is twice as large as the crystal's primitive cell and folds its bands.", "r²SCAN can choose the wrong magnetic order, or give one to a crystal that really has none."], "caution": "Some of these results are doubtful; see the notes after them.", "structure": {"cell": {"a": 6.493, "b": 6.548, "c": 8.647, "alpha": 87.81, "beta": 71.27, "gamma": 80.26}, "sites": [["K", "2i", 0.2442, 0.2414, 0.4476], ["Ni", "2i", 0.2439, 0.7346, 0.1675], ["Pa", "2i", 0.2348, 0.197, 0.9432], ["S", "2i", 0.0186, 0.5077, 0.1849], ["S", "2i", 0.024, 0.9834, 0.79], ["S", "2i", 0.4535, 0.7459, 0.3241], ["S", "2i", 0.4581, 0.7891, 0.9135]], "relaxed_in": "r²SCAN", "before_relaxation": {"source": "a calculated one from the Alexandria database", "space_group": "P2_1/m", "cell": {"a": 6.595, "b": 5.639, "c": 8.917, "beta": 106.52}, "sites": [["K", "2e", 0.2426, 0.25, 0.4483], ["Ni", "2e", 0.7347, 0.25, 0.836], ["Pa", "2e", 0.2344, 0.25, 0.9428], ["S", "2e", 0.9235, 0.25, 0.0833], ["S", "2e", 0.9438, 0.25, 0.678], ["S", "4f", 0.4837, 0.514, 0.797]]}}, "values": {"formation_energy_eV_per_atom": -1.395, "energy_above_hull_meV_per_atom": 42, "cohesive_energy_eV_per_atom": 4.78, "band_gap_eV": 0.85, "gap_is_direct": true, "least_direct_gap_eV": 0.85, "density_g_per_cm3": 4.42, "volume_Å3_per_atom": 24.51, "magnetic_order": "antiferromagnetic", "kind_of_order_is_decided_in_this_method": true, "net_moment_μB_per_formula_unit": 0.0, "formation_energy_with_spin_orbit_eV_per_atom": -1.402, "band_gap_with_spin_orbit_eV": 0.85, "dimensions_of_bonding": 3, "is_polar": false, "nearest_neighbours_Å": {"Ni–S": 2.22, "Pa–S": 2.6, "K–S": 3.09}, "neighbours": {"K": "8 S at 3.09 to 3.77 Å and 1 Ni at 3.77 Å [1 more S at 4.31 Å]", "Ni": "4 S (2 at 2.22, 1 at 2.24 and 1 at 2.26 Å) and 1 Pa at 3.31 Å [NiS₄, with angles of 95 to 126°]", "Pa": "7 S at 2.60 to 2.82 Å and 1 Ni at 3.31 Å", "S1 and S2": "1 Ni at 2.22 to 2.26 Å, 2 Pa at 2.74 to 2.82 Å and 2 K at 3.36 to 3.58 Å", "S3": "1 Ni at 2.22 Å, 1 Pa at 2.60 Å and 3 K (1 at 3.21, 1 at 3.37 and 1 at 3.77 Å)", "S4": "1 Ni at 2.24 Å, 2 Pa at 2.68 and 2.79 Å and 1 K at 3.09 Å"}, "lowest_mixture_of_other_formulas": [{"formula": "KPaS3", "space_group": "R-3", "share_of_atoms": 0.714, "formation_energy_eV_per_atom": -1.817, "structure_is_by_analogy": true}, {"formula": "NiS", "space_group": "P6_3/mmc", "share_of_atoms": 0.286, "formation_energy_eV_per_atom": -0.486}], "energy_above_that_mixture_meV_per_atom": 42}, "notes_on_the_results": {"notes": ["The crystal's relaxation began in space group P2_1/m with 14 atoms in the primitive cell, and didn't keep that symmetry.", "Through its 4 S, Ni shares edges with 3 Pa, and a corner with 1 Pa. Through its 7 S, Pa shares edges with 3 Ni and 3 Pa, and a corner with 1 Ni. That count leaves out K.", "The formation energy is relative to bcc K, ferromagnetic fcc Ni, tetragonal Pa and orthorhombic S₈.", "Without a U, the gap in r²SCAN of a compound with moments on an open d shell can be several times too narrow."]}, "run_times": {"relaxation_and_ground_state": ["The learned potential PET-OMat, first guess at the structure, which DFT may not use (14 atoms): 9 s on 4 vCPUs (AMD EPYC).", "r²SCAN single point, 2 runs (14 atoms): 19 s (60 k-points, light settings) and 25 s (36 k-points, spin-polarised) on 4 vCPUs (Intel Xeon).", "r²SCAN single point, 38 runs (spin-polarised): from 9 s (14 atoms, 72 k-points, light settings) to 91 s (28 atoms, 80 k-points, light settings) on 16 vCPUs, summing to 21 min.", "r²SCAN relaxation, 5 runs (spin-polarised): from 6 s (14 atoms, 60 k-points, 2 steps) to 3.0 min (28 atoms, 40 k-points, 11 steps) on 16 vCPUs, summing to 9.8 min.", "r²SCAN single point with band energies, 4 runs (28 atoms, spin-polarised): from 34 s (24 k-points, bands at 14 k-points) to 3.3 min (72 k-points, bands at 142 k-points) on 16 vCPUs (Intel Xeon), summing to 8.8 min.", "r²SCAN+SOC single point with band energies (28 atoms, 24 k-points, bands at 14 k-points): 1.8 min on 16 vCPUs (Intel Xeon).", "Together these used 11 vCPU-hours."]}}